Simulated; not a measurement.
{"formula": "PdS", "space_group": "P4_2/m", "property": "barrier to an ion's migration", "of": {"ion": "Pd", "charge": 2, "mechanism": "interstitial", "path": "the easiest"}, "method": {"name": "HSE06 in a supercell, on paths from nudged elastic bands in the learned potential PET-MAD", "program": "The DFT code, with UPET 0.3.1 and ASE 3.30 for the paths", "known_error": "In our tests on 21 barriers of charged defects in insulators, nearly all of them vacancies, HSE06 missed the measured one by 0.16 eV on average and was too low in 17, where r²SCAN missed by 0.13 eV."}, "notes": ["The barrier is the least energy, above the lowest form of one isolated interstitial, at which the hops that were found join into an endless path. The energy to make the interstitial, its binding to other defects, and zero-point motion are left out.", "The potential's own figures, the hops' lengths and the size corrections come from structures that the learned potential PET-MAD relaxed and DFT didn't. The potential was trained on r²SCAN, and has no notion of charge.", "Each energy has its own size correction, for the strain between the defect and its periodic copies, which the potential finds in a cell of 256 atoms.", "HSE06 samples the supercell's whole zone with a mesh of 4 k-points.", "For such a defect a potential can be much farther from DFT than for a simple ion in a salt.", "An element's sites are numbered in the order in which the structure lists them.", "The search follows a limited number of forms and hops, and can miss a lower path.", "Fixed settings of the search for hops, unless a run says otherwise: BFGS relaxes the defect's forms to 0.015 eV/Å or for 150 steps, whichever comes first. Each hop is first relaxed halfway along, in up to 5 of the roomiest ways past the atoms in between. Only hops that may bear on a barrier, and a few more, get a band, by one of those ways. Another way gets one only if its middle lies below that band's top, so a lower way can be missed. A band starts with 5 to 9 images between its ends, and has springs of 1 eV/Å² and the improved tangent. FIRE moves it to 0.3 eV/Å or for 25 steps, and then, with its top image climbing and looser limits for the others, to 0.04 eV/Å or for 80 steps. A band that passes a resting place is split there. A top image that hasn't settled is then moved on its own, by BFGS. A hop is given up if its ends relax to other places, if over 0.12 eV/Å is left on its top image, or if an atom jumps over 2.2 Å between images. In a larger cell BFGS relaxes each form and saddle to 0.01 eV/Å or for 110 steps, with a saddle kept from moving along its band. Any band still running 120 minutes into the search is stopped, and so is any relaxation at 180 minutes.", "Fixed settings of DFT's correction of a hop: it takes up to 10 quasi-Newton steps, which start from the potential's force constants and move no atom over 0.2 Å. They end once the next is predicted to change the energy by under 0.02 eV, or 0.06 after the last that is allowed, and that change is added. A saddle whose first forces reach 0.15 eV/Å (rms) is also tested by a step off it, if any step is left. HSE06 takes its own such steps after the semilocal functional's, from that one's geometry and force constants wherever it has settled the cell."], "caution": "The crystal's structure or ground state is in some doubt; see the notes after the results.", "values": {"barrier_eV": 0.7, "path_crosses_the_crystal": "along c", "hops_calculated_in_DFT": [{"between": "form A and form A", "atoms_move_by_Å": [2.15, 2.15], "saddle_above_the_lowest_form_eV": 0.7}, {"between": "form A and form D", "atoms_move_by_Å": [2.09, 1.36], "saddle_above_the_lowest_form_eV": 0.73}, {"between": "form B and form D", "atoms_move_by_Å": [1.23, 1.0], "saddle_above_the_lowest_form_eV": 0.76}], "neighbours_of_the_ion_that_moves_farthest": {"at_the_limiting_saddle": "1 S at 2.16 Å, 1 more S at 2.55 Å and 5 Pd at 2.63 to 2.98 Å", "nearest_other_atom_there": "S at 2.68 Å", "nearest_S_there_had_they_not_moved": "1.81 Å"}, "size_correction_in_the_barrier_eV": -0.02, "by_the_learned_potential_alone": {"barrier_eV": 0.67, "energies_along_the_limiting_hop_without_size_correction_eV": [0.0, 0.31, 0.61, 0.69, 0.64, 0.31, 0.0], "limiting_hop_bows_by_Å": 0.2}}, "structure": {"cell": {"a": 6.474, "c": 6.636}, "sites": [["Pd", "2c", 0, 0.5, 0], ["Pd", "2e", 0, 0, 0.25], ["Pd", "4j", 0.4681, 0.2573, 0], ["S", "8k", 0.193, 0.3079, 0.2287]], "relaxed_in": "r²SCAN", "starting_structure": "a measured one from the Crystallography Open Database"}, "ground_state": {"method": "r²SCAN", "program": "dft", "energy_above_hull_meV_per_atom": 0, "magnetic_order": "none"}, "notes_on_the_results": {"notes": ["The supercell has 64 atoms and repeats every 11.3 Å, with the crystal's lattice held. The interstitial is made by adding Pd²⁺, against a uniform background charge, so no polaron goes with it. The lattice is r²SCAN's, and HSE06's own could give another barrier. The potential has no notion of charge, so its own energies may be those of another charge.", "As the potential relaxes it, without DFT, the interstitial can rest in several forms. Form A is at (0.10, 0.18, 0.50), with 2 S at 2.24 Å and 5 Pd at 2.52 to 2.88 Å. Form B, which is 0.21 eV higher, is at (0.50, 0.50, 0.25), with 4 S at 2.40 Å and 4 Pd at 2.61 Å. Form C, which is 0.22 eV higher, is a pair of Pd atoms 2.59 Å apart, in place of one on a site of Pd1. Form D, which is 0.57 eV higher, is a pair of Pd atoms 2.59 Å apart, in place of one on a site of Pd3.", "For comparison, r²SCAN by the DFT code puts the limiting saddle 0.63 eV above the same form of the interstitial, with the same correction for the cell's size, where HSE06 has 0.70.", "The supercell's net moment is 0.0 μB with the interstitial at rest, and 0.0 at the saddle. Each was started from one pattern of spins, and other states of the spins or orbitals, which weren't searched, could shift the barrier.", "On the interstitial as r²SCAN had relaxed it, HSE06 found forces of 0.16 eV/Å (rms), and took 2 steps, which moved atoms by up to 0.11 Å. On the saddle as r²SCAN had relaxed it, HSE06 found forces of 0.16 eV/Å (rms), and took 1 step, which moved atoms by up to 0.10 Å.", "Of 29 candidate hops, the potential has a finished band for 16. With no correction for the cell's size, it has the limiting hop's top at 0.69 eV. The lowest hops that this calculation left to the potential are one from form D to form D, in which the interstitial only turns in place, 2 atoms moving by 1.78 and 1.33 Å, with its top at 0.75 eV; one from form C to form D, in which 3 atoms move together, by 2.02, 1.29 and 1.23 Å, at 0.94 eV; one from form B to form C, in which 2 atoms move together, by 2.59 and 1.29 Å, at 1.00 eV. Those with no finished band include one from form B to form D, in which 2 atoms move, by 2.62 and 1.23 Å, whose roughly relaxed middle lies at 0.79 eV.", "HSE06's barrier was sought only for the easiest path. In the semilocal functional, the easiest path takes 0.63 eV, and joining hops into one network in all three directions takes 0.79 eV, by a calculation that rests partly on structures which only the potential relaxed.", "In the supercell the potential has 0.69 eV for the saddle that limits its own easiest path, and on the same structures, with no atom moved, a second potential, PET-OMat, has 0.65 eV.", "The remaining notes are on the crystal's structure and ground state.", "In r²SCAN, a gap as narrow as this crystal's is often half the real one, or less."]}, "run_times": {"this_property": ["HSE06 single point (16 atoms, 32 k-points): 23 s on 16 vCPUs (AMD EPYC).", "HSE06 single point, 16 runs (65 atoms, 4 k-points, spin-polarised, charged cell): 3.0 to 14 min each on 32 vCPUs (AMD EPYC), summing to 82 min.", "r²SCAN single point (16 atoms, 32 k-points): 7 s on 4 vCPUs (Intel Xeon Platinum 8488C).", "r²SCAN single point, 13 runs (65 atoms, 4 k-points, spin-polarised, charged cell): 27 to 43 s each on 16 vCPUs (AMD EPYC), summing to 7.2 min.", "The learned potential PET-MAD, relaxations and nudged elastic bands for an interstitial's hops, then single points of the smaller cell in PET-OMat (65 atoms, at least 16 paths, minima and saddles relaxed again with 257 atoms): 36 min on 16 vCPUs (AMD EPYC).", "The learned potential PET-MAD, finite-difference Hessian to precondition DFT's steps, 4 runs (65 atoms): 45 to 57 s each on 4 vCPUs (AMD EPYC), summing to 3.5 min.", "Together these used 55 vCPU-hours."]}}